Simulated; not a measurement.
{"formula": "AmAsO4", "space_group": "I4_1/a", "property": "lattice thermal conductivity", "of": {"temperature_K": 600}, "method": {"name": "the phonons' Boltzmann equation with three-phonon, four-phonon and isotope scattering but none by spins, and wave-like tunnelling between branches, on forces from r²SCAN", "program": "The DFT code, phono3py 4.13 and FourPhonon 1.3, with our own scripts for the force constants", "known_error": "In our test of r²SCAN near 300 K on 44 crystals that are bonded in three dimensions, it lay typically 13% above single crystals' measured values and 50% above polycrystals', and one in ten was off by a factor of 2. None of those was a metal or a magnet, or held hydrogen."}, "notes": ["The crystal is taken as perfectly ordered, and any mixing of its elements on one kind of site, as in a solid solution, would usually lower the conductivity, and greatly if their masses differ widely.", "The conductivity is a mean over directions, for the perfect lattice as it is at 0 K, whether or not that survives to this temperature.", "The force constants were fitted to the forces in 112 randomly displaced supercells, with Born charges found by perturbation theory with PBEsol+U, on the crystal as relaxed in that, with a U of 4 eV on Am.", "The forces are those of the antiferromagnetic state that was calculated, at 0 K. Heat that the spins carry is left out, and so is their scattering of phonons. That scattering would lower the lattice's part, above all where the spins are disordered. In our test at 300 K, MnF₂, MnO and MnTe, and NiO and Fe₂O₃ with a U, came out at 0.7 to 1.4 times their measured conductivities, but Cr₂O₃ at 3.4 times.", "The strongest bonds set the cubic forces' share, which says little of a loosely held atom.", "The carriers' medians are weighted by the heat that each mode carries, and that of the free path needn't be the product of the other two. These medians follow whichever modes still carry the heat, so more scattering can raise them.", "Branches are counted from the lowest at each wavevector.", "The phonons' mesh has 810 wavevectors, and a listed mode's share of the heat is that of all its equivalent wavevectors together. The modes nearest Γ also stand for the longer waves that the mesh misses, so their shares, and those of the lowest frequencies, depend on the mesh.", "Tunnelling between branches is in the conductivity, and is left out of the shares of the heat and of the medians.", "The heat capacity and the diffusivity too are the vibrations' alone.", "Am is taken as one isotope, and the defects that radioactive decay leaves in a real crystal, which lower its conductivity, are left out.", "Wavevectors q are in the reciprocal axes of the conventional cell.", "The vibrations are calculated without spin–orbit coupling, which can shift them with such heavy atoms.", "We haven't tested the vibrations of any compound of Np, Pu, Am or Cm against measurement.", "The remaining notes are on the crystal's structure and ground state.", "Nearly all the compounds of Am from which the hull is built are copies of like elements' compounds, so a missing competing phase is likelier than usual.", "A partly filled 5f shell has several states in r²SCAN, and a calculation can end in one that is up to 0.1 eV per atom above the lowest, with another gap and another ranking of the magnetic orders. In our tests against measurement, r²SCAN bound trivalent americium too weakly, by about 0.8 eV for each Am atom, and tetravalent by 0.4. So it can make americium divalent where it really isn't.", "The ground state's moments on americium are the spins alone, without the orbital moments that spin–orbit coupling brings. In trivalent americium, the usual kind, the orbital moment cancels the spin, so americium may really have no moment.", "r²SCAN puts the filled 5f levels of americium too high and the empty ones too low, so the real gap may be much wider than r²SCAN's, as it was by 1.5 to 2 eV in our tests of three dioxides.", "The ground state's two gaps alone don't show whether spin–orbit coupling has inverted the bands.", "With spin–orbit coupling a gap in r²SCAN is usually too narrow, unless the bands are inverted, so it needn't be nearer the real one than the gap without.", "r²SCAN can choose the wrong magnetic order, or give one to a crystal that really has none."], "structure": {"origin_choice": 2, "cell": {"a": 5.124, "c": 11.502}, "sites": [["Am", "4a", 0, 0.25, 0.125], ["As", "4b", 0, 0.25, 0.625], ["O", "16f", 0.1376, 0.0059, 0.704]], "relaxed_in": "r²SCAN", "starting_structure": "a guess, made by putting other elements into another crystal's structure, with its cell estimated from like compounds, by learned potentials and a fit to DFT's volumes"}, "values": {"conductivity_W_per_m_K": 3.5, "conductivity_by_axis_W_per_m_K": {"a": 3.7, "b": 3.7, "c": 3.0}, "isotopically_pure_conductivity_W_per_m_K": 3.5, "conductivity_in_100_nm_grains_W_per_m_K": 2.5, "conductivity_by_axis_within_one_100_nm_grain_W_per_m_K": {"a": 2.7, "b": 2.7, "c": 2.1}, "frequency_below_which_heat_is_carried_in_100_nm_grains_cm-1": {"50%": 61, "90%": 279}, "percent_of_heat_by_the_lowest_three_branches_in_100_nm_grains": 66, "lattice_thermal_diffusivity_mm2_per_s": 1.2, "isochoric_heat_capacity_MJ_per_m3_K": 3.01, "heat_carriers": {"median_free_path_nm": 25, "median_speed_km_per_s": 2.5, "median_lifetime_ps": 9.3, "percent_of_heat_capacity_that_carries_half_the_heat": 0.58}, "frequency_below_which_heat_is_carried_cm-1": {"50%": 51, "90%": 217}, "percent_of_heat_by_frequency_cm-1": {"0 to 50": 49, "50 to 100": 30, "100 to 150": 7, "150 to 200": 4, "200 to 250": 2, "250 to 300": 2, "300 to 350": 1, "over 350": 5}, "percent_of_heat_by_branch": {"1": 30, "2": 21, "3": 25, "4": 2, "5": 4, "6": 4, "7 to 36": 14}, "modes_that_carry_the_most_heat": [{"branch": 3, "at": "q = (1/9, 0, 0)", "equivalent_wavevectors": 4, "frequency_cm-1": 38, "speed_km_per_s": 5.3, "lifetime_ps": 24, "percent_of_heat": 5.9}, {"branch": 3, "at": "q = (1/9, 0, 1/5)", "equivalent_wavevectors": 8, "frequency_cm-1": 48, "speed_km_per_s": 5.0, "lifetime_ps": 13, "percent_of_heat": 4.6}, {"branch": 1, "at": "q = (1/9, 0, 0)", "equivalent_wavevectors": 4, "frequency_cm-1": 21, "speed_km_per_s": 3.5, "lifetime_ps": 35, "percent_of_heat": 3.7}, {"branch": 1, "at": "q = (1/9, 1/9, 0)", "equivalent_wavevectors": 4, "frequency_cm-1": 25, "speed_km_per_s": 3.0, "lifetime_ps": 53, "percent_of_heat": 3.4}, {"branch": 3, "at": "q = (0, 0, 1/5)", "equivalent_wavevectors": 2, "frequency_cm-1": 28, "speed_km_per_s": 4.8, "lifetime_ps": 47, "percent_of_heat": 3.4}, {"branch": 1, "at": "q = (1/9, 0, 1/5)", "equivalent_wavevectors": 8, "frequency_cm-1": 24, "speed_km_per_s": 2.5, "lifetime_ps": 38, "percent_of_heat": 3.1}, {"branch": 2, "at": "q = (1/9, 0, 1/5)", "equivalent_wavevectors": 8, "frequency_cm-1": 27, "speed_km_per_s": 3.0, "lifetime_ps": 22, "percent_of_heat": 2.7}, {"branch": 3, "at": "q = (1/9, 1/9, 1/5)", "equivalent_wavevectors": 8, "frequency_cm-1": 61, "speed_km_per_s": 4.8, "lifetime_ps": 8.0, "percent_of_heat": 2.2}], "heat_capacity_weighted_anharmonic_linewidth_percent_of_frequency": 2.7, "cubic_forces_at_classical_thermal_displacements_percent_of_harmonic": 21, "four_phonon_percent_of_heat_carrying_phonons_scattering": 6, "tunnelling_percent_of_conductivity": 9}, "ground_state": {"method": "r²SCAN", "program": "dft", "energy_above_hull_meV_per_atom": 0, "magnetic_order": "antiferromagnetic"}, "notes_on_the_results": {"notes": ["The conductivity would be 6% higher without four-phonon scattering, and 1% lower in the relaxation-time approximation.", "Our own correction for the longest sound waves, which phono3py's mesh samples poorly, gives 14% of the conductivity.", "The grains' walls are taken to scatter every phonon. The conductivity in grains includes 0.30 W/(m K) of tunnelling, which was calculated again with the walls' scattering added to the modes' widths. The values by axis within one grain include tunnelling.", "Tunnelling isn't calculated again for the mean values without four-phonon scattering and with one isotope of each element, but is held at 0.30 W/(m K).", "By the fitted force constants, the lowest optical mode at Γ is 92 cm⁻¹, moving the atoms mostly perpendicular to c, with 96% of its kinetic energy on Am; and the lowest mode of the waves that double the cell, at the zone-boundary point q = (0, 0, 1), is 66 cm⁻¹, moving the atoms mostly perpendicular to c, with 85% of its kinetic energy on Am. A mode can be low because its atoms are heavy, so these shares needn't show which atom is held most loosely.", "A separate calculation of its harmonic spectrum, by frozen waves, found no imaginary mode at its own wavevectors."]}, "run_times": {"this_property": ["Drawing of randomly displaced supercells: 3 s on 4 vCPUs (AMD EPYC).", "r²SCAN single point, 122 runs (spin-polarised): from 93 s (36 atoms, 16 k-points) to 61 min (60 atoms, 12 k-points) on 16 vCPUs (Intel Xeon), summing to 15 h.", "r²SCAN single point, 2 runs (60 atoms, 16 k-points, spin-polarised): 19 min each on 32 vCPUs (Intel Xeon).", "r²SCAN single point, with its SCF unconverged, 2 runs (60 atoms, 16 k-points, spin-polarised): 12 to 14 min each on 16 vCPUs (Intel Xeon).", "PBEsol+U single point, 5 runs (12 atoms, spin-polarised): from 8 s (32 k-points, light settings) to 48 s (256 k-points) on 4 vCPUs (Intel Xeon), summing to 1.9 min.", "PBEsol+U search for the lowest filling of the orbitals, 2 runs (12 atoms, 16 k-points, spin-polarised, light settings): 6 to 33 s each on 4 vCPUs (Intel Xeon).", "PBEsol+U relaxation (12 atoms, 75 k-points, spin-polarised, 7 steps): 70 s on 4 vCPUs (Intel Xeon).", "PBEsol+U single point with band energies (12 atoms, 256 k-points, bands at 81 k-points, spin-polarised): 29 s on 16 vCPUs (Intel Xeon).", "PBEsol+U single point with band energies, 2 runs (12 atoms, 256 k-points, spin-polarised): 55 s (bands at 14 k-points) and 66 s (bands at 15 k-points) on 4 vCPUs (Intel Xeon).", "PBEsol+U DFPT permittivity and Born charges with their ground state (12 atoms, 128 k-points, 128-point k-mesh for the field's response in a reduced basis, 672-point k-mesh for the sum of the electric susceptibility, spin-polarised): 5.4 min on 16 vCPUs (Intel Xeon).", "phono3py and FourPhonon, phonon Boltzmann transport with three-phonon scattering and randomly sampled four-phonon processes, after a fit of force constants to given forces (12 atoms, 810 three-phonon q-points): 2.8 min on 16 vCPUs (AMD EPYC).", "Together these used 277 vCPU-hours."]}}